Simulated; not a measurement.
{"material": "Pm-3m HoMg(110) on C2/m TaSb₂(20-1)", "family": "joints between two conductors", "design": {"substrate": "TaSb2", "film": "HoMg", "fit": 1}, "method": "One abrupt interface between two stoichiometric slabs in vacuum, at 0 K, with the film strained to the substrate. Indices are on the axes of each space group's standard setting. Each crystal was relaxed beforehand in r²SCAN+rVV10 in VASP. The learned potential PET-MAD ranked its faces and endings, and with D3 chose the arrangement, and but for magnetic metals and some other magnets set the film's thinning and inner displacements and each slab's far face, which DFT holds as they are. r²SCAN+rVV10 in our DFT code (PAW, 480 eV, dipole correction) relaxed up to 6 Å on each side of the interface, and the same atoms of each slab alone, for up to three pairs of endings. The values are those of the pair with the highest work of separation less the cost of its two cuts, which is the potential's less what the bare slabs gain in DFT.", "check_against_measurements": {"summary": "The works were compared with published values for 30 pairs. The 6 pairs of solid elements, whose values rest on estimated surface energies, were 0.27 J/m² off (root mean square), but the 24 of a metal on a carbide, nitride or boride, mostly measured as liquid drops and then raised by 28% (the median by which the solid metals' calculated surface energies exceed their liquids' measured surface tensions), were 1.3 J/m² too high on average, and their differences hardly beat predicting none (1.15 against 1.26 J/m²). The work functions of 41 faces, nearly all of elements, were 0.31 eV off, and 0.11 eV too low on average. Works between other compounds, and the distance, are unchecked. About a fifth of the library was added after this comparison: most of its magnets, ordered alloys and semimetals, every crystal of over 24 atoms, and those with Pr, Nd or a noble gas.", "properties": {"work of separation": {"bar": "missed, with an error in a change of 1.18 J/m², against a bar of 0.45 and 1.44 for predicting no change", "least_change_taken_as_resolved": "1.45 J/m²"}, "contact potential": {"bar": "missed, with an error in a change of 0.41 eV, against a bar of 0.30 and 0.82 for predicting no change", "least_change_taken_as_resolved": "0.45 eV"}}}, "known_limit": "Where our DFT code holds a lanthanide's 4f shell in the core, it uses pslibrary's PAW files with an added f projector. That projector was set by agreement with VASP, so a repeat in VASP isn't wholly independent.", "warnings": ["The 4f electrons of Ho are held in the core, as for a trivalent atom, by pslibrary's PAW files with an added f projector that was set by agreement with VASP.", "Nothing tests how far the two crystals would react in time, or whether this interface could be grown. Other faces, endings or oxygen contents can give very different values."], "caution": "Some of these results are doubtful; see the notes after them.", "substrate": {"formula": "TaSb2", "space_group": "C2/m", "lattice_lengths_A": [10.245, 3.672, 8.328], "face": "(20-1)", "cells_in_the_ending": 1, "outer_planes_before_relaxing": "Sb, Sb at 0.3 Å, Ta at 1.0 Å, Ta at 2.1 Å", "on_the_relaxed_bare_face": "each element's outermost atom lies at a depth of 0.0 Å for Sb and 1.0 Å for Ta", "bare_work_function_eV": 4.88}, "film": {"formula": "HoMg", "space_group": "Pm-3m", "lattice_lengths_A": [3.764, 3.764, 3.764], "face": "(110)", "cells_in_the_ending": 1, "outer_planes_before_relaxing": "HoMg, HoMg at 2.7 Å", "on_the_relaxed_bare_face": "each element's outermost atom lies at a depth of 0.0 Å for Mg and 0.3 Å for Ho", "note": "The lattice lengths are the unstrained crystal's, and the bare levels the strained film's.", "bare_work_function_eV": 3.76}, "fit": "4 cells of HoMg(110) on 3 of TaSb₂(20-1), with [1-1-2] along [132], in 79.7 Å² and 94 atoms; the film is strained by +3.5% and −3.9% in the plane and +0.9% along its normal", "values": {"work_of_separation_J_per_m2": 2.33, "shortest_distance_across_A": 2.76, "contact_potential_eV": -1.12}, "standard_errors": {}, "definitions": {"work_of_separation_J_per_m2": "The energy to part the interface into two relaxed slabs, with the film still strained.", "shortest_distance_across_A": "The shortest distance between an atom of the substrate and one of the film.", "contact_potential_eV": "The film's work function less the substrate's, on the bare faces that join."}, "search": ["the learned potential PET-MAD, with D3's dispersion, relaxed 32 placings, and has a work of separation of 2.38 J/m² for this one", "TaSb₂ ends, before relaxing and in one cell of its face, in Sb, Sb at 0.3 Å, Ta at 1.0 Å, Ta at 2.1 Å", "HoMg ends, before relaxing and in one cell of its face, in HoMg, HoMg at 2.7 Å", "the potential has no spin, and was given Y in place of Ho"], "other_endings": [], "bonding": "shortest distance across 2.76 Å (Mg–Sb, the film's atom first); contacts within 1.17 times their covalent radii and 0.7 Å of both atoms' shortest: Mg–Sb 5.0 per nm² at 2.76–2.85 Å, Ho–Sb 11.3 per nm² at 3.01–3.33 Å, Ho–Ta 2.5 per nm² at 3.22–3.62 Å", "structure": {"cell_A": [[-5.508, -7.234, 0.0], [5.508, -7.234, 0.0], [0.0, 0.0, 40.32]], "symbols": "Sb Sb Ta Ta Sb Sb Sb Sb Ta Ta Sb Sb Sb Sb Ta Ta Sb Sb Sb Sb Ta Ta Sb Sb Sb Sb Ta Ta Sb Sb Sb Sb Ta Ta Sb Sb Sb Sb Ta Ta Sb Sb Sb Sb Ta Ta Sb Sb Sb Sb Ta Ta Sb Sb Ho Mg Ho Mg Ho Mg Ho Mg Ho Mg Ho Mg Ho Mg Ho Mg Ho Mg Ho Mg Ho Mg Ho Mg Ho Mg Ho Mg Ho Mg Ho Mg Ho Mg Ho Mg Ho Mg Ho Mg", "substrate_atoms": 54, "positions_from_the_learned_potential_A": [[3.67, -7.96, 6.9], [-1.84, -4.78, 7.15], [-0.01, -2.67, 8.02], [-1.84, -7.08, 9.08], [-0.01, -5.0, 9.63], [3.67, -9.12, 10.05], [-0.0, -0.03, 11.99], [-0.0, -4.15, 12.32], [3.67, -9.31, 12.95], [0.0, -6.43, 14.1], [-1.84, -4.35, 14.74], [0.0, -1.25, 15.06], [0.0, -6.66, 16.96], [-1.8, -3.48, 17.38], [0.0, -1.41, 18.02], [-1.83, -5.81, 18.91], [-0.08, -3.82, 19.99], [3.7, -7.72, 20.09], [-3.68, -7.96, 6.9], [1.83, -4.78, 7.15], [-1.84, -9.91, 8.02], [1.83, -7.08, 9.08], [3.67, -5.0, 9.63], [-3.67, -9.12, 10.05], [-1.84, -7.26, 11.99], [-1.84, -11.39, 12.32], [-3.67, -9.31, 12.95], [3.67, -6.43, 14.1], [1.84, -4.35, 14.74], [-1.84, -8.48, 15.06], [3.69, -6.59, 17.02], [1.8, -3.52, 17.41], [-1.84, -8.71, 18.01], [1.8, -5.82, 19.04], [-1.84, -10.99, 19.97], [-3.63, -7.74, 20.06], [-0.01, -7.96, 6.9], [-0.0, -12.01, 7.15], [1.83, -9.91, 8.02], [-0.0, -14.31, 9.08], [-3.68, -5.0, 9.63], [-0.0, -9.12, 10.05], [1.84, -7.26, 11.99], [1.84, -11.39, 12.32], [-0.0, -9.31, 12.95], [-3.67, -6.43, 14.1], [-0.0, -11.59, 14.74], [1.84, -8.48, 15.06], [-3.68, -6.63, 16.97], [0.02, -10.75, 17.4], [1.85, -8.67, 18.01], [0.05, -13.0, 19.12], [1.91, -10.95, 19.94], [-0.07, -7.77, 20.09], [3.12, -9.24, 33.2], [0.36, -7.43, 33.42], [0.36, -9.24, 30.67], [3.12, -7.43, 30.55], [3.11, -9.24, 27.88], [0.36, -7.43, 27.88], [0.37, -9.32, 25.19], [3.08, -7.4, 25.11], [3.01, -9.37, 22.55], [0.41, -7.29, 22.76], [3.12, -5.62, 33.2], [0.36, -3.81, 33.42], [0.36, -5.62, 30.67], [-2.39, -11.05, 30.55], [3.11, -5.62, 27.88], [0.36, -3.81, 27.88], [0.38, -5.61, 25.28], [-2.44, -11.06, 25.08], [3.11, -5.64, 22.27], [0.43, -3.78, 22.73], [-2.39, -9.24, 33.2], [-5.14, -7.43, 33.42], [0.36, -2.0, 30.67], [-2.39, -7.43, 30.55], [-2.4, -9.24, 27.88], [-5.15, -7.43, 27.88], [0.36, -1.93, 25.22], [-2.34, -7.36, 25.08], [-2.23, -9.14, 22.41], [-5.21, -7.44, 22.44], [-2.39, -5.62, 33.2], [0.36, -11.05, 33.42], [0.36, -12.86, 30.67], [-2.39, -3.81, 30.55], [-2.4, -5.62, 27.88], [0.36, -11.05, 27.88], [0.35, -12.85, 25.11], [-2.33, -3.91, 25.14], [-2.38, -5.58, 22.11], [0.28, -11.23, 22.3]], "relaxed_positions_A": [[3.67, -7.96, 6.9], [-1.84, -4.78, 7.15], [-0.01, -2.67, 8.02], [-1.84, -7.08, 9.08], [-0.01, -5.0, 9.63], [3.67, -9.12, 10.05], [0.0, -0.03, 11.99], [0.0, -4.15, 12.32], [3.67, -9.31, 12.95], [0.0, -6.43, 14.1], [-1.84, -4.35, 14.74], [0.0, -1.25, 15.06], [-0.02, -6.65, 17.01], [-1.86, -3.47, 17.4], [-0.03, -1.41, 18.05], [-1.87, -5.8, 18.97], [-0.15, -3.76, 20.01], [3.65, -7.71, 20.13], [-3.68, -7.96, 6.9], [1.83, -4.78, 7.15], [-1.84, -9.91, 8.02], [1.83, -7.08, 9.08], [3.67, -5.0, 9.63], [-3.67, -9.12, 10.05], [-1.84, -7.26, 11.99], [-1.84, -11.39, 12.32], [-3.67, -9.31, 12.95], [3.67, -6.43, 14.1], [1.84, -4.35, 14.74], [-1.84, -8.48, 15.06], [3.64, -6.59, 17.07], [1.78, -3.53, 17.47], [-1.87, -8.71, 18.03], [1.73, -5.8, 19.17], [-1.87, -11.06, 20.06], [-3.64, -7.77, 20.08], [-0.01, -7.96, 6.9], [-0.0, -12.01, 7.15], [1.83, -9.91, 8.02], [-0.0, -14.31, 9.08], [-3.68, -5.0, 9.63], [-0.0, -9.12, 10.05], [1.84, -7.26, 11.99], [1.84, -11.39, 12.32], [0.0, -9.31, 12.95], [-3.67, -6.43, 14.1], [0.0, -11.59, 14.74], [1.84, -8.48, 15.06], [-3.7, -6.64, 17.0], [-0.02, -10.76, 17.44], [1.8, -8.65, 18.06], [0.03, -13.01, 19.18], [1.89, -10.99, 20.0], [-0.14, -7.77, 20.09], [3.25, -9.33, 33.16], [0.49, -7.52, 33.37], [0.49, -9.33, 30.62], [3.25, -7.52, 30.5], [3.24, -9.33, 27.84], [0.49, -7.52, 27.84], [0.5, -9.38, 25.19], [3.22, -7.53, 25.1], [3.33, -9.55, 22.5], [0.67, -7.41, 22.7], [3.25, -5.71, 33.16], [0.49, -3.9, 33.37], [0.49, -5.71, 30.62], [-2.26, -11.14, 30.5], [3.24, -5.71, 27.84], [0.49, -3.9, 27.84], [0.49, -5.7, 25.27], [-2.3, -11.11, 25.08], [3.35, -5.73, 22.4], [0.69, -3.95, 22.67], [-2.26, -9.33, 33.16], [-5.01, -7.52, 33.37], [0.49, -2.09, 30.62], [-2.26, -7.52, 30.5], [-2.27, -9.33, 27.84], [-5.02, -7.52, 27.84], [0.47, -2.06, 25.2], [-2.26, -7.46, 25.08], [-2.1, -9.15, 22.4], [-5.02, -7.5, 22.54], [-2.26, -5.71, 33.16], [0.49, -11.13, 33.37], [0.49, -12.94, 30.62], [-2.26, -3.9, 30.5], [-2.27, -5.71, 27.84], [0.49, -11.14, 27.84], [0.47, -12.94, 25.16], [-2.25, -3.99, 25.13], [-2.21, -5.69, 22.16], [0.46, -11.24, 22.45]], "largest_force_eV_per_A": 0.046}, "notes_on_the_results": {"warnings": ["TaSb₂ has few states at its Fermi level, which its faces, strain or doping can therefore move, and it's calculated without spin–orbit coupling."]}, "run_times": ["structure search with the learned potential PET-MAD and D3 (94 atoms): 63 s on 16 vCPUs (Intel Xeon).", "r²SCAN+rVV10 relaxation of a slab in our DFT code, 3 runs (40 to 94 atoms): 65 to 286 s each on 16 vCPUs (AMD EPYC, Intel Xeon).", "r²SCAN+rVV10 single point of a slab in our DFT code (94 atoms): 524 s on 60 vCPUs (AMD EPYC).", "r²SCAN+rVV10 single point of a slab in our DFT code, 2 runs (40 to 54 atoms): 335 to 372 s each on 16 vCPUs (AMD EPYC, Intel Xeon)."]}